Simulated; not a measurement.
{"formula": "Y2RuAg2", "space_group": "I4/mmm", "property": "Mössbauer parameters", "of": {"nucleus": "99Ru"}, "method": {"name": "r²SCAN", "program": "dft", "known_error": "In our tests its isomer shifts missed 11 measured ones by 0.06 mm/s on average, of a range of 1.9."}, "notes": ["The parameters are for atoms at rest. Velocities are for the γ ray of 89.4 keV. The coupling is eQVzz, for the excited level's tabulated quadrupole moment Q of +231 mb (Stone, IAEA, INDC(NDS)-0833, 2021).", "The isomer shift is against Ru metal, from the density at the nucleus by a straight line that is fitted to the measured shifts of 11 sites. Four of those are complex ions, which we calculated in salts of our own choice. We haven't compared this nucleus's calculated couplings with measured ones."], "values": {"sites": {"Ru": {"isomer_shift_mm_per_s": -0.15, "quadrupole_coupling_mm_per_s": 0.12, "Vzz_1e21_V_per_m2": 1.57, "asymmetry": 0, "Vzz_axis": "along c"}}}, "structure": {"cell": {"a": 3.513, "c": 16.689}, "sites": [["Y", "4e", 0, 0, 0.4025], ["Ru", "2a", 0, 0, 0], ["Ag", "4e", 0, 0, 0.2082]], "relaxed_in": "r²SCAN", "starting_structure": "a guess, made by putting other elements into another crystal's structure, and relaxing or resizing it with learned potentials"}, "ground_state": {"method": "r²SCAN", "program": "dft", "energy_above_hull_meV_per_atom": 0, "magnetic_order": "none"}, "notes_on_the_results": {"notes": ["By Löwdin's projections, Ru's d orbitals hold 7.53 electrons, and dxy + dx²−y² − (dxz + dyz)/2 − dz² is −0.09, with z along the axis of Vzz. These counts move charge from anions to cations, so they compare only between sites with like neighbours, and to about 0.03 electron. A positive imbalance makes Vzz more positive, but uneven p orbitals, which aren't counted, often outweigh it."]}, "run_times": {"this_property": ["r²SCAN single point with electric field gradients, 2 runs (5 atoms): 15 s (1,944 k-points) and 32 s (3,888 k-points) on 4 vCPUs (AMD EPYC).", "r²SCAN single point (5 atoms, 800 k-points): 12 s on 4 vCPUs (AMD EPYC).", "Together these used 3.9 vCPU-minutes."]}}